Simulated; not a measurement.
{"formula": "In3AlP4", "space_group": "P-43m", "property": "surface energy and band edges", "of": {"face": "(2 1 0)", "terminations": ["half a plane of P, with P at 0.12 Å and 2 In at 0.68 Å beneath it as cut", "half a plane of P, with InAl at 0.62 Å beneath it as cut"]}, "method": {"name": "r²SCAN on a slab", "program": "dft"}, "notes": ["The cut leaves half of one plane on each side, and a face that ends in a whole plane can have very different values.", "The cut breaks 8.7 In–P (2.55 Å) and 2.0 Al–P (2.39 Å) bonds per nm², for the two new faces together.", "The slab's two sides differ, so its energy and stress are their means, and any pair of numbers is in the order of the terminations.", "The slab is bare and stoichiometric. A learned potential (PET-OMat) chose its cut.", "The remaining notes are on the crystal's structure and ground state.", "The gap in r²SCAN is typically 20 to 30% too narrow, by our tests."], "caution": "Some of these results are doubtful; see the notes after them.", "structure": {"cell": {"a": 5.793}, "sites": [["In", "3c", 0, 0.5, 0.5], ["Al", "1a", 0, 0, 0], ["P", "4e", 0.2386, 0.2386, 0.2386]], "relaxed_in": "r²SCAN", "starting_structure": "a calculated one from the Alexandria database", "slab": {"atoms": 96, "thickness_A": 15.5, "surface_cell": {"a": 11.59, "b": 12.95, "gamma": 90.0}}}, "values": {"mean_surface_energy_J_per_m2": null, "ionisation_energy_eV": null, "electron_affinity_eV": null}, "ground_state": {"method": "r²SCAN", "program": "dft", "energy_above_hull_meV_per_atom": 9, "magnetic_order": "none"}, "notes_on_the_results": {"notes": ["As cut, the slab has an electric field inside, from a polar cut or from charge that passes between its sides, and it wasn't relaxed. Another termination of this face needn't have one. Such a field tilts a slab's levels, and makes its energy depend on its thickness. So its figures are unreliable, and none is given as a value."], "on_the_method": {"known_error": "None applies, since it gives no value."}}, "run_times": {"this_property": ["The learned potential PET-OMat, first guess at the structure, which DFT may not use (8 atoms): 12 s on 4 vCPUs (Intel Xeon).", "The learned potential PET-OMat, screening and relaxations of candidate slabs, 3 runs (at most 128 atoms): from 55 s (1 face) to 5.1 min (9 faces) on 16 vCPUs (AMD EPYC), summing to 7.2 min.", "r²SCAN single point, 9 runs: from 18 s (40 atoms, 12 k-points, cell with vacuum) to 5.8 min (96 atoms, 25 k-points, cell with vacuum) on 16 vCPUs (AMD EPYC), summing to 12 min.", "r²SCAN single point, 11 runs: from 7 s (8 atoms, 72 k-points) to 59 s (8 atoms, 1,300 k-points) on 4 vCPUs (AMD EPYC), summing to 4.1 min.", "r²SCAN relaxation in a fixed cell, 6 runs (cell with vacuum): from 10 s (24 atoms, 9 k-points, 5 steps) to 57 s (48 atoms, 6 k-points, 10 steps) on 16 vCPUs (AMD EPYC), summing to 2.4 min.", "r²SCAN single point with band energies, 3 runs (cell with vacuum): from 25 s (32 atoms, 16 k-points, bands at 20 k-points) to 67 s (48 atoms, 8 k-points, bands at 22 k-points) on 16 vCPUs (AMD EPYC), summing to 2.3 min.", "r²SCAN single point with band energies, 2 runs (8 atoms, bands at 1 k-point): 5 s (32 k-points) and 6 s (54 k-points) on 4 vCPUs (AMD EPYC).", "HSE06 single point with band energies (8 atoms, 54 k-points, bands at 1 k-point): 14 s on 16 vCPUs (AMD EPYC).", "HSE06 single point, 3 runs (cell with vacuum): from 1.7 min (32 atoms, 3 k-points) to 2.9 min (24 atoms, 6 k-points) on 16 vCPUs (AMD EPYC), summing to 7.2 min.", "Together these used 8.7 vCPU-hours.", "These runs were for 4 cuts of its faces together."]}}